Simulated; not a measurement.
{"material": "Hf2Ga", "space_group": "I4/mcm (140)", "method": "Plane-wave PAW DFT in our DFT code, on a perfect, fully ordered crystal, which may really be disordered, or stable only at another pressure or temperature. The main method, r²SCAN, relaxed it at 0 K within its space group, and searched its primitive cell for a lower electronic or magnetic state. Its Fermi surface is in r²SCAN, PBEsol, LAK (the meta-GGA of Lebeda, Aschebrock and Kümmel), HSE06 and r²SCAN with spin–orbit coupling, all from that structure and any moments, with no further search. Spin–orbit coupling is left out unless it's named. The interpolated bands were cut into sheets at a row of energies, for a thermal mean at 295 K, and Chambers's formula was summed over the electrons' semiclassical orbits on them, without magnetic breakdown. Except in any section on phonons, the scattering isn't calculated. Every state is assumed to have either the same mean free path λ or the same relaxation time, whose size then cancels from the weak-field Hall coefficient. In r²SCAN, PBEsol, LAK, HSE06 and r²SCAN with spin–orbit coupling the sheets are the program's coarser ones, since the run with the usual ones failed. The Hall tensors for assumed scattering in r²SCAN, PBEsol, LAK, HSE06 and r²SCAN with spin–orbit coupling, at 295 K, and any bands' parts of them, come instead from further runs, in which our own code summed the weak-field limit of Chambers's formula over the sheets' triangles, with no orbits. Those sheets were cut at the usual accuracy, though in r²SCAN, PBEsol, LAK, HSE06 and r²SCAN with spin–orbit coupling without the program's optional refinement.", "definitions": "The Hall tensor R is that of E = (R B) × J, and is negative for electrons. Its mean is a third of its trace. The Hall density is 1/|eR|, from that mean, and counts the carriers only for a single round pocket. ρλ is the resistivity times an equal path, and its mean is that of the mean conductivity. The Hall mobility is the size of the mean R over the mean resistivity, so in an anisotropic metal it mixes directions. It's left out where the anisotropy is extreme, or puts it above the mobility for every choice of axes. The ballistic conductance is per area of the named plane. x lies along a, y in the plane of a and b, and z at right angles to both.", "tests": "Our tests, as shares of a Hall tensor's largest component (or of 0.5e-10 m³/C, if that is more), for assumed scattering: in the main method, finer meshes and sheets moved about 4,000 metals' tensors at 0 K by a median 0.3%, about one in 100 by over 10%, and the worst by 56%. Our own sum over the triangles stands in for the orbits where the usual sheets failed, where ρλ differs over tenfold between directions, or where the tensors at 0 and 295 K lie very far apart. In PBEsol, VASP with BoltzTraP2 repeated 131 cells of up to 8 atoms within a median 2.5% for equal paths and 5% for equal times, though a tenth were over about 20% off, and the worst 73%. The finer settings moved the mean transverse magnetoresistance at 100 T nm by a median 0.3% of itself and up to 20%, where it's over 0.001%. HSE06's k-mesh is twice as coarse as the others', and neither it nor the phonons' meshes were tested.", "lab_check": "Our Hall coefficients missed their lab check, which was fixed beforehand for equal paths. In 15 nonmagnetic compounds at room temperature, two of them silicides and none an aluminide, the main method's differed from the measured ones by a median 59%, with one sign wrong, and 5 of 14 elements' signs were wrong too. For equal times the compounds' differed by 57%, with no sign wrong. With the phonons' own scattering they differed by 39%, with no sign wrong, in the 14 that gave a value. Most of the measurements are of films or were read off figures, and three doubtful ones were left out. Other studies of three of our worst misses, which we looked for only afterwards, differ from those used by up to tenfold and lie nearer to ours, so these figures may overstate our errors up to twofold.", "series": ["The Ga–Hf system: Hall coefficients", "Crystals in I4/mcm with 4 Hf and 2 X in the primitive cell: Hall coefficients"], "doubts": ["Some of these results are doubtful; see the notes after them."], "with_the_phonons'_scattering": {"method": "The linearised Boltzmann equation was solved at 295 K, at each functional's own 0 K lattice and without spin–orbit coupling, with harmonic phonons and their couplings from density-functional perturbation theory. It leaves out thermal expansion, anharmonicity, defects and all other scattering. The mean free path is ρλ over the resistivity, averaged over three axes.", "by_method": {"r²SCAN": {"Hall_coefficient_1e-10_m3_C": {"field along a": 1.02, "field along c": 4.92, "mean": 2.32}, "resistivity_uohm_cm": {"along a": 54.9, "along c": 21.5, "mean": 36.1}, "mean_free_path_nm": 3.12, "Hall_mobility_cm2_V_s": 6.4, "cell_lengths_A": [6.681, 6.681, 5.266]}}, "the_resistivity's_lab_check": "This method missed its lab check. At room temperature the main method differed from the measured phonon-limited resistivities of 10 compounds by a factor of 1.6 on average (7 too low). Studies of one compound can differ by 70%. It differed from 16 less certain values, most of which include defects' resistance, by a factor of 1.9 on average (15 too low)."}, "Hall_coefficient_at_295_K_for_assumed_scattering_1e-10_m3_C": {"r²SCAN": {"equal_mean_free_paths": {"field along a": 0.191, "field along c": 6.01, "mean": 2.13}, "equal_relaxation_times": {"field along a": 1.09, "field along c": 5.9, "mean": 2.69}}, "PBEsol": {"equal_mean_free_paths": {"field along a": 0.074, "field along c": 6.92, "mean": 2.35}, "equal_relaxation_times": {"field along a": 1.05, "field along c": 5.85, "mean": 2.65}}, "LAK": {"equal_mean_free_paths": {"field along a": 0.603, "field along c": 4.96, "mean": 2.06}, "equal_relaxation_times": {"field along a": 1.11, "field along c": 5.68, "mean": 2.63}}, "HSE06": {"equal_mean_free_paths": {"field along a": 0.682, "field along c": 7.07, "mean": 2.81}, "equal_relaxation_times": {"field along a": 1.16, "field along c": 7.15, "mean": 3.16}}, "r²SCAN with spin–orbit coupling": {"equal_mean_free_paths": {"field along a": 0.339, "field along c": 5.79, "mean": 2.16}, "equal_relaxation_times": {"field along a": 1.19, "field along c": 5.91, "mean": 2.77}}}, "its_mean_for_equal_paths": {"sign": "All 5 methods with a value have it positive, though they share that assumption.", "range_across_methods_1e-10_m3_C": 0.75, "as_percent_of_their_mean_size": 33.0}, "from_that_mean": {"r²SCAN": {"sign": "as of holes", "Hall_density_1e22_per_cm3": 2.93, "Hall_density_per_atom": 0.574, "Hall_mobility_for_each_nm_of_path_cm2_V_s": 1.79}, "PBEsol": {"sign": "as of holes", "Hall_density_1e22_per_cm3": 2.65, "Hall_density_per_atom": 0.519, "Hall_mobility_for_each_nm_of_path_cm2_V_s": 2.0}, "LAK": {"sign": "as of holes", "Hall_density_1e22_per_cm3": 3.03, "Hall_density_per_atom": 0.594, "Hall_mobility_for_each_nm_of_path_cm2_V_s": 1.71}, "HSE06": {"sign": "as of holes", "Hall_density_1e22_per_cm3": 2.22, "Hall_density_per_atom": 0.435, "Hall_mobility_for_each_nm_of_path_cm2_V_s": 2.29}, "r²SCAN with spin–orbit coupling": {"sign": "as of holes", "Hall_density_1e22_per_cm3": 2.89, "Hall_density_per_atom": 0.567, "Hall_mobility_for_each_nm_of_path_cm2_V_s": 1.8}}, "by_band_in_r²SCAN_for_equal_paths": {"about": "The bands near the Fermi level, upwards in energy, but for those with next to no part. Two that a screw axis sticks together on a face of the zone count as one.", "bands": [{"percent_of_the_conductivity": 5.9, "part_of_the_mean_Hall_coefficient_1e-10_m3_C": 0.673}, {"percent_of_the_conductivity": 15.8, "part_of_the_mean_Hall_coefficient_1e-10_m3_C": 1.42}, {"percent_of_the_conductivity": 39.1, "part_of_the_mean_Hall_coefficient_1e-10_m3_C": 0.952}, {"percent_of_the_conductivity": 39.1, "part_of_the_mean_Hall_coefficient_1e-10_m3_C": -0.911}]}, "magnetoresistance": {"about": "The rise of the resistivity in a field, in % and to no finer than 0.001, for equal paths. It depends only on the field times the path. A mean is over fields and currents along x, y and z. These values have no lab check.", "transverse_mean": {"r²SCAN": {"100 T nm": 2.0, "1000 T nm": 39.0}, "PBEsol": {"100 T nm": 2.3, "1000 T nm": 43.0}, "LAK": {"100 T nm": 1.8, "1000 T nm": 36.0}, "HSE06": {"100 T nm": 1.7, "1000 T nm": 36.0}, "r²SCAN with spin–orbit coupling": {"100 T nm": 1.9, "1000 T nm": 38.0}}, "longitudinal_mean": {"r²SCAN": {"100 T nm": 0.96, "1000 T nm": 17.0}, "PBEsol": {"100 T nm": 1.1, "1000 T nm": 19.0}, "LAK": {"100 T nm": 0.85, "1000 T nm": 16.0}, "HSE06": {"100 T nm": 0.94, "1000 T nm": 18.0}, "r²SCAN with spin–orbit coupling": {"100 T nm": 0.88, "1000 T nm": 17.0}}, "in_r²SCAN_at_100_T_nm": {"field along x": {"current along x": 1.3, "current along y": 2.0, "current along z": 1.7}, "field along y": {"current along x": 2.0, "current along y": 1.3, "current along z": 1.7}, "field along z": {"current along x": 2.4, "current along y": 2.4, "current along z": 0.27}}}, "Fermi_surface": {"r²SCAN": {"rho_lambda_1e-16_ohm_m2": {"along a": 15.3, "along c": 8.22, "mean": 11.9}, "mean_speed_1e5_m_s": 4.24, "ballistic_conductance_1e15_S_m2": {"(001)": 0.757, "(100)": 0.516, "(110)": 0.509, "(101)": 0.719, "(111)": 0.683}}, "PBEsol": {"rho_lambda_1e-16_ohm_m2": {"along a": 14.9, "along c": 8.31, "mean": 11.8}, "mean_speed_1e5_m_s": 4.04, "ballistic_conductance_1e15_S_m2": {"(001)": 0.753, "(100)": 0.529, "(110)": 0.523, "(101)": 0.722, "(111)": 0.685}}, "LAK": {"rho_lambda_1e-16_ohm_m2": {"along a": 15.9, "along c": 8.07, "mean": 12.0}, "mean_speed_1e5_m_s": 4.34, "ballistic_conductance_1e15_S_m2": {"(001)": 0.764, "(100)": 0.503, "(110)": 0.495, "(101)": 0.714, "(111)": 0.681}}, "HSE06": {"rho_lambda_1e-16_ohm_m2": {"along a": 17.3, "along c": 7.81, "mean": 12.3}, "mean_speed_1e5_m_s": 4.92, "ballistic_conductance_1e15_S_m2": {"(001)": 0.776, "(100)": 0.469, "(110)": 0.465, "(101)": 0.712, "(111)": 0.673}}, "r²SCAN with spin–orbit coupling": {"rho_lambda_1e-16_ohm_m2": {"along a": 15.6, "along c": 8.2, "mean": 12.0}, "mean_speed_1e5_m_s": 4.15, "ballistic_conductance_1e15_S_m2": {"(001)": 0.758, "(100)": 0.508, "(110)": 0.502, "(101)": 0.713, "(111)": 0.678}}}, "at_0_K": {"Hall_coefficient_1e-10_m3_C": {"r²SCAN": {"equal_mean_free_paths": {"field along a": -0.427, "field along c": 5.67, "mean": 1.61}, "equal_relaxation_times": {"field along a": 0.909, "field along c": 5.86, "mean": 2.56}}}, "largest_change_of_a_component_with_finer_meshes_and_sheets_in_r²SCAN": {"equal_mean_free_paths": {"1e-10_m3_C": 0.022, "percent_of_the_largest_component": 0.4}, "equal_relaxation_times": {"1e-10_m3_C": 0.007, "percent_of_the_largest_component": 0.1}}}, "copper_calculated_likewise": {"Hall_coefficient_at_295_K_1e-10_m3_C": {"with_the_phonons'_scattering": {"r²SCAN": -0.399, "PBEsol": -0.389, "RPBE": -0.477}, "equal_mean_free_paths": {"r²SCAN": -0.357, "PBEsol": -0.358, "LAK": -0.35, "HSE06": -0.375}, "equal_relaxation_times": {"r²SCAN": -0.452, "PBEsol": -0.453, "LAK": -0.444, "HSE06": -0.472}}, "transverse_magnetoresistance_at_100_T_nm_percent": {"r²SCAN": 0.027, "PBEsol": 0.027, "LAK": 0.027, "HSE06": 0.028}}, "structure_in_r²SCAN": {"conventional_cell": {"lengths_A": [6.6809, 6.6809, 5.266], "angles_deg": [90.0, 90.0, 90.0]}, "primitive_vectors_A": [[-3.3405, 3.3405, 2.633], [3.3405, -3.3405, 2.633], [3.3405, 3.3405, -2.633]], "fractional_sites": [["Hf", 0.6541, 0.1541, 0.8082], ["Hf", 0.3459, 0.8459, 0.1918], ["Hf", 0.1541, 0.3459, 0.5], ["Hf", 0.8459, 0.6541, 0.5], ["Ga", 0.25, 0.25, 0.0], ["Ga", 0.75, 0.75, 0.0]]}, "notes_on_the_results": {"doubts": ["In HSE06 the program warned of a possible lower state, with a gap or unpaired spins, though true metals can get that warning too. None was searched for."]}, "run_times": ["r²SCAN relaxation of the crystal, with a search for lower electronic states, in our DFT code (6 atoms): 810 s on 16 vCPUs (AMD EPYC).", "r²SCAN Fermi sheets at 295 K, with their orbits in a magnetic field, in our DFT code, in which at least one calculation stopped for want of memory: 179 s on 16 vCPUs (Intel Xeon).", "r²SCAN Fermi sheets at 295 K, with their orbits in a magnetic field, in our DFT code (6 atoms): 68 s on 16 vCPUs (Intel Xeon).", "r²SCAN Fermi sheets at 0 K, with their orbits in a magnetic field, in our DFT code, 2 runs (6 atoms): 126 to 208 s each on 16 vCPUs (Intel Xeon).", "PBEsol Fermi sheets at 295 K, with their orbits in a magnetic field, in our DFT code, in which at least one calculation stopped for want of memory: 43 s on 16 vCPUs (AMD EPYC).", "PBEsol Fermi sheets at 295 K, with their orbits in a magnetic field, in our DFT code (6 atoms): 87 s on 16 vCPUs (Intel Xeon).", "LAK Fermi sheets at 295 K, with their orbits in a magnetic field, in our DFT code, in which at least one calculation stopped for want of memory: 183 s on 16 vCPUs (Intel Xeon).", "LAK Fermi sheets at 295 K, with their orbits in a magnetic field, in our DFT code (6 atoms): 132 s on 16 vCPUs (Intel Xeon).", "HSE06 Fermi sheets at 295 K, with their orbits in a magnetic field, in our DFT code, in which at least one calculation stopped for want of memory: 142 s on 16 vCPUs (Intel Xeon).", "HSE06 Fermi sheets at 295 K, with their orbits in a magnetic field, in our DFT code (6 atoms): 44 s on 16 vCPUs (AMD EPYC).", "r²SCAN with spin–orbit coupling Fermi sheets at 295 K, with their orbits in a magnetic field, in our DFT code, in which at least one calculation stopped for want of memory: 168 s on 16 vCPUs (AMD EPYC).", "r²SCAN with spin–orbit coupling Fermi sheets at 295 K, with their orbits in a magnetic field, in our DFT code (6 atoms): 49 s on 16 vCPUs (AMD EPYC).", "r²SCAN phonons and their Hall coefficient, in our DFT code (6 atoms): 5,929 s on 32 vCPUs (Intel Xeon).", "r²SCAN Fermi sheets at 295 K, for the sum over their triangles, in our DFT code (6 atoms): 21 s on 16 vCPUs (AMD EPYC).", "PBEsol Fermi sheets at 295 K, for the sum over their triangles, in our DFT code (6 atoms): 19 s on 16 vCPUs (AMD EPYC).", "LAK Fermi sheets at 295 K, for the sum over their triangles, in our DFT code (6 atoms): 24 s on 16 vCPUs (AMD EPYC).", "HSE06 Fermi sheets at 295 K, for the sum over their triangles, in our DFT code (6 atoms): 57 s on 16 vCPUs (Intel Xeon).", "r²SCAN with spin–orbit coupling Fermi sheets at 295 K, for the sum over their triangles, in our DFT code (6 atoms): 61 s on 16 vCPUs (AMD EPYC)."]}